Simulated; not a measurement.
{"formula": "Hf2Mn5AlB2", "space_group": "P4/mbm", "property": "magnetic ground state among collinear orders", "method": {"name": "r²SCAN", "program": "dft", "known_error": "On metals of V to Ni other than oxides and halides in our tests, it told rightly whether a magnet has a net moment or is an antiferromagnet in 82 of 96, made strong magnets' net moments 14% too large on average, and gave moments to 13 of 22 that have no magnetic order. Its competing phases and elements may have used any of our builds. Put on one zero, their energies agreed within 0.13 meV per atom in nine of ten, but about one magnetic run in fifty ended in another state."}, "notes": ["The moments are spins alone, and a site's is that within a sphere whose radius is about 0.4 of its atom's shortest bond.", "A label such as Mn1 counts that element's sites, in the structure's order.", "The values with spin–orbit coupling rest on a further run, with no atom moved and the spins started along c. All the others leave it out.", "Moments that are too large can reverse the polarisation's sign, as they do in iron.", "In our tests r²SCAN made most magnetic metals' net moments too large, a few by over half. A weak moment can be several times too large, and even a large one may not be real."], "caution": "Some of these results are doubtful; see the notes after them.", "values": {"magnetic_order": "ferromagnetic", "kind_of_order_is_decided_in_this_method": true, "net_moment_μB_per_formula_unit": 9.24, "magnetisation_T": 0.86, "site_moments_μB": {"Hf": -0.26, "Mn1": 0.44, "Mn2": 2.44, "Al": -0.08, "B": -0.18}, "spin_polarisation_at_fermi_level_percent": -66, "with_spin_orbit": {"sizes_of_spin_moments_μB": {"Hf": 0.26, "Mn": {"from": 0.44, "to": 2.43}, "B": 0.18}, "net_spin_moment_μB_per_formula_unit": 9.2}, "without_it_on_the_same_k_points": {"sizes_of_spin_moments_μB": {"Hf": 0.26, "Mn": {"from": 0.44, "to": 2.43}, "B": 0.18}, "net_spin_moment_μB_per_formula_unit": 9.18}, "list_of_orders": [{"order": "parallel spins", "energy_meV_per_magnetic_atom": 0}, {"order": "spins opposed in none of the Mn2–Mn2 pairs at 2.63 Å, all at 2.91 Å and all of the Mn1–Mn1 pairs at 3.19 Å", "energy_meV_per_magnetic_atom": 40}, {"order": "spins opposed in none of the Mn2–Mn2 pairs at 2.63 Å, none at 2.91 Å and half of the Mn1–Mn1 pairs at 3.19 Å", "energy_meV_per_magnetic_atom": 52}]}, "structure": {"cell": {"a": 8.859, "c": 3.187}, "sites": [["Hf", "4g", 0.172, 0.672, 0], ["Mn", "2c", 0, 0.5, 0.5], ["Mn", "8j", 0.0686, 0.2218, 0.5], ["Al", "2a", 0, 0, 0], ["B", "4g", 0.3816, 0.8816, 0]], "relaxed_in": "r²SCAN", "starting_structure": "a calculated one from the Alexandria database"}, "ground_state": {"method": "r²SCAN", "program": "dft", "energy_above_hull_meV_per_atom": 80}, "notes_on_the_results": {"notes": ["By their coarse meshes of k-points, the list's energies can be several meV off.", "The polarisation is averaged over about 0.1 eV, and is negative since it favours the minority spin.", "The opposed moments on Hf are too small to count in the order's name, and over 0.5 μB they would make it ferrimagnetic.", "This is the lowest state found from 20 collinear starts. The list's distances and energies, per magnetic atom, are from rougher runs with fewer k-points, on the structure relaxed from parallel spins. With the two compared states relaxed and with the full k-points, the best other state lies 15.2 meV per magnetic atom higher. The list leaves out further states, from +69 up. The atoms that count as magnetic here are 4/5 of the Mn.", "The best other state, which lay at +40 meV per magnetic atom in the rougher runs, has relaxed into a structure that differs from the ground state's by a strain of up to 1.9% and shifts of up to 0.03 Å. A start with parallel spins that is relaxed from there reaches no clearly lower form."]}}